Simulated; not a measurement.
{"formula": "Y2O2(O2)", "space_group": "C2/m", "property": "band gap under pressure", "method": {"name": "r²SCAN, from cells of slightly less and more volume with the shape and atoms relaxed, at 0 K", "program": "dft", "known_error": "In our tests of r²SCAN on nine mostly stiff crystals without moments, the gap's dE/d ln V was on average 1.0 eV from the measured one and its dE/dP 7 meV per GPa, though a soft crystal's error per GPa can be many times that."}, "notes": ["The remaining notes are on the crystal's structure and ground state.", "The gap in r²SCAN is typically 20 to 30% too narrow, by our tests."], "caution": "Some of these results are doubtful; see the notes after them.", "values": {"gap_slope_with_pressure_meV_per_GPa": -15.2, "gap_slope_with_log_volume_eV": 2.19, "least_direct_gap_slope_with_log_volume_eV": null, "hydrostatic_bulk_modulus_GPa": 145}, "structure": {"cell": {"a": 6.699, "b": 3.751, "c": 6.188, "beta": 96.78}, "sites": [["Y", "4i", 0.1875, 0, 0.2294], ["O", "4i", 0.1476, 0, 0.8546], ["O", "4i", 0.4104, 0, 0.5589]], "relaxed_in": "r²SCAN", "starting_structure": "a calculated one from the Open Quantum Materials Database"}, "ground_state": {"method": "r²SCAN", "program": "dft", "energy_above_hull_meV_per_atom": 1, "band_gap_eV": 4.37, "magnetic_order": "none"}, "notes_on_the_results": {"notes": ["With 2% less and more volume (steps of 0.02 in ln V), and the shape and atoms relaxed, the pressure changes by +2.86 and −2.92 GPa, which is a bulk modulus of 145 GPa. Each 1% of volume changes a by 0.79%, b by −0.12% and c by 0.27%, and the angles too.", "The r²SCAN gap changes by −44 meV when squeezed and by +43 meV when stretched, so dE/d ln V is 2.19 eV and dE/dP is −15.2 meV per GPa.", "The least direct gap changes by +82 meV when squeezed and by −144 meV when stretched. Those make no single slope. The squeezed side alone gives a dE/d ln V of −4.10 eV and the stretched side −7.21, and neither counts as a result."]}, "run_times": {"this_property": ["r²SCAN relaxation in a fixed cell, 9 runs (6 atoms, 500 k-points): from 3 s (1 step) to 12 s (6 steps) on 16 vCPUs, summing to 73 s.", "r²SCAN single point with band energies, 3 runs (6 atoms, 120 k-points): from 6 s (bands at 92 k-points) to 7 s (bands at 91 k-points) on 4 vCPUs (AMD EPYC), summing to 20 s.", "Together these used 21 vCPU-minutes."]}}